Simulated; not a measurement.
{"formula": "V3Pd4", "space_group": "P6/mmm", "property": "plasma frequency and Fermi velocity", "method": {"name": "r²SCAN", "program": "The DFT code and BoltzTraP2 26.3.1", "known_error": "In our tests on 28 metals, its plasma frequencies missed the measured ones by 13% in the median and were mostly too high, most of all in the magnets Fe and FeSn, at 1.7 and 2.6 times the measured."}, "notes": ["BoltzTraP2 interpolated the bands from 7317 irreducible k-points. The sums over the Fermi surface are at 300 K, without spin–orbit coupling. The plasma frequency is Drude's, unscreened. All electrons are taken to have one mean free path λ, which isn't calculated. Correlations that make electrons heavier are left out."], "values": {"plasma_frequency_eV": 4.43, "rms_fermi_velocity_1e5_m_per_s": 3.56, "resistivity_times_mean_free_path_1e-16_ohm_m2": 9.97, "lowest_plasma_frequency_eV": 4.36, "highest_plasma_frequency_eV": 4.56, "resistivity_times_mean_free_path_along_best_axis_1e-16_ohm_m2": 7.88, "resistivity_times_mean_free_path_along_worst_axis_1e-16_ohm_m2": 11.5}, "structure": {"cell": {"a": 4.802, "c": 4.933}, "sites": [["V", "3f", 0.5, 0, 0], ["Pd", "2d", "1/3", "2/3", 0.5], ["Pd", "2e", 0, 0, 0.2552]], "relaxed_in": "r²SCAN", "starting_structure": "a calculated one from the Alexandria database"}, "ground_state": {"method": "r²SCAN", "program": "dft", "energy_above_hull_meV_per_atom": 123, "magnetic_order": "none"}, "notes_on_the_results": {"notes": ["The plasma frequency is 4.36 eV in the ab plane and 4.56 along c, with a root mean square of 4.43. On their own k-mesh, these sums have 0.83 states per eV and atom at the Fermi level.", "The resistivity times λ is 11.5 × 10⁻¹⁶ Ω m² in the ab plane and 7.88 along c, with a harmonic mean of 9.97."]}, "run_times": {"this_property": ["r²SCAN single point with band energies, 2 runs (7 atoms, 8×8×8 k-mesh): 10 s (bands at 84 k-points) and 12 s (bands at 168 k-points) on 4 vCPUs (AMD EPYC).", "r²SCAN single point with band energies, 15 runs (7 atoms, 8×8×8 k-mesh): from 5 s (bands at 320 k-points) to 21 s (bands at 400 k-points) on 16 vCPUs, summing to 3.5 min.", "BoltzTraP2, band interpolation and Boltzmann transport, 5 runs (7 atoms, 6 bands): from 5 s (84 irreducible k-points) to 58 s (2,660 irreducible k-points) on 4 vCPUs (AMD EPYC), summing to 85 s.", "BoltzTraP2, band interpolation and Boltzmann transport (7 atoms, 6 bands, 7,317 irreducible k-points): 5.3 min on 32 vCPUs (AMD EPYC).", "Together these used 3.9 vCPU-hours."]}}